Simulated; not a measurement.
{"material": "amorphous Si oxynitride with 23% N", "nominal_atomic_percent": {"N": 14.77, "O": 49.44, "Si": 35.79}, "how_its_cells_were_made": "The learned potential PET-MAD-S 1.6 cooled 6 melts of about 97 atoms (starting temperature 3800 to 4300 K) at 83 to 95 K/ps, with its pressure corrected to DFT's, to 45% of their starting temperature, and then to 300 K in a few ps. VASP, in r²SCAN+rVV10 without spin, then relaxed each glass's atoms and volume at 0 K. Springs kept the hot anions from pairing. So fast a quench leaves more disorder than a real glass has, and the composition may really crystallise or unmix.", "cell": "Number 6 of 6. One cell's values scatter about the glass's.", "atoms_in_the_cell": {"N": 14, "O": 47, "Si": 34}, "structure": {"method": "A learned potential's quench, last relaxed in r²SCAN+rVV10 by our DFT code.", "cubic_cell_side_angstrom": 10.598, "positions_angstrom": {"N": [[7.08, 3.46, 4.42], [2.11, 2.74, 6.56], [4.91, 2.59, 7.69], [8.95, 1.35, 4.09], [4.32, 3.81, 3.42], [1.3, 7.73, 4.79], [6.17, 7.88, 2.06], [3.72, 4.65, 8.18], [6.19, 5.7, 7.72], [0.31, 3.76, 8.52], [0.91, 0.73, 8.49], [2.29, 6.32, 10.02], [3.86, 10.59, 8.24], [1.32, 8.98, 8.96]], "O": [[1.52, 0.14, 5.22], [6.2, 3.8, 9.63], [0.58, 5.18, 6.16], [10.36, 6.65, 2.69], [2.89, 10.33, 0.04], [5.27, 0.02, 6.08], [8.32, 9.7, 5.34], [2.7, 5.4, 4.83], [4.95, 9.69, 3.72], [10.05, 9.31, 3.39], [3.16, 9.0, 6.21], [0.53, 2.1, 0.11], [9.98, 5.32, 0.26], [5.64, 8.52, 7.36], [2.33, 6.71, 7.18], [2.94, 6.01, 2.26], [8.3, 5.13, 5.94], [2.67, 2.5, 9.36], [6.27, 3.17, 1.71], [9.57, 4.05, 3.83], [7.5, 10.07, 2.83], [6.06, 1.43, 4.07], [1.89, 4.12, 0.85], [9.03, 1.9, 8.86], [3.57, 1.36, 4.55], [6.6, 7.68, 9.78], [0.4, 7.79, 0.56], [4.96, 1.47, 10.18], [8.53, 7.46, 0.91], [8.05, 7.45, 7.12], [9.27, 7.32, 4.88], [7.71, 1.55, 6.5], [5.2, 10.45, 1.41], [8.62, 5.17, 8.55], [0.31, 9.16, 6.63], [3.08, 1.83, 1.32], [6.76, 5.58, 0.82], [6.67, 0.54, 8.55], [0.05, 6.65, 8.76], [4.88, 6.39, 3.94], [4.35, 4.78, 0.44], [4.27, 7.19, 8.88], [9.06, 10.11, 8.05], [7.5, 5.83, 3.4], [10.12, 2.79, 6.03], [6.72, 7.82, 4.82], [1.08, 2.35, 4.03]], "Si": [[2.1, 1.67, 5.14], [1.62, 9.18, 5.68], [5.17, 1.16, 8.62], [10.45, 7.77, 3.86], [2.07, 2.63, 0.31], [4.45, 9.56, 7.01], [7.85, 5.82, 7.31], [5.39, 4.22, 8.28], [7.51, 1.91, 4.93], [10.09, 5.18, 9.21], [0.63, 3.69, 6.81], [6.0, 9.53, 2.47], [8.78, 10.25, 3.85], [10.12, 2.61, 4.39], [3.71, 5.32, 3.57], [0.09, 9.87, 8.06], [2.88, 5.39, 0.77], [2.33, 10.38, 9.11], [3.23, 3.04, 7.88], [5.79, 7.28, 8.41], [0.04, 2.1, 9.14], [8.13, 0.87, 7.95], [4.86, 0.43, 4.61], [1.73, 6.28, 5.72], [8.18, 4.73, 4.38], [4.06, 0.7, 0.66], [5.88, 4.27, 0.55], [5.79, 3.21, 3.29], [8.08, 8.11, 5.62], [1.08, 7.49, 9.73], [6.97, 7.17, 0.68], [3.1, 6.16, 8.51], [6.31, 6.94, 3.53], [9.94, 6.72, 1.13]]}}, "density": {"method": "The volume that VASP's r²SCAN+rVV10 gave after the learned potential's quench.", "known_error": "It was 4% from the measured density (root mean square) in 45 oxide glasses and dense films.", "g_per_cm3": 2.65}, "thermal_conductivity": {"method": "Calculated by the harmonic theory of Allen and Feldman, in r²SCAN+rVV10 without spin, by our plane-wave PAW DFT code. That relaxed the cell's atoms again at its volume, to 0.003 eV/Å, and found its force constants by perturbation theory, at 500 eV and Γ. They were interpolated to 4×4×4 wavevectors, with the long-ranged forces of the Born charges. A mode's diffusivity sums its couplings to the others by the heat flux, and we gave that sum's delta function a Gaussian's standard deviation of 1.7 meV, which is four spacings of the lower half of the modes. The modes have Bose–Einstein statistics, and the structure is frozen at every temperature. Anharmonicity, the long free paths of sound waves, any electrons' heat and a film's interfaces are left out.", "known_error": "It usually reads low, and it failed its check on films. For about 55 bulk oxide glasses at room temperature, it gave a median 0.8 of the measured value, and 0.65 to 1.1 for eight in ten. About a quarter of those were measured as diffusivities, which we multiplied by our own heat capacities. For 19 oxide and nitride films the median was 0.8 too, but that range was 0.5 to 1.6, and it predicted the changes between one laboratory's films no better than assuming none. In–Zn and In–Ga–Zn oxides read 0.45 to 0.75, and no oxide of Hf or Zr could be checked. Other temperatures are nearly unchecked, and the cold values can be much lower still, as Si₃N₄'s was at 100 K.", "at_300_k_w_per_m_k": 1.01, "along_x_y_and_z_at_300_k_w_per_m_k": [1.06, 1.03, 0.943], "by_temperature_w_per_m_k": {"100 K": 0.425, "150 K": 0.637, "200 K": 0.797, "250 K": 0.919, "300 K": 1.01, "400 K": 1.14, "500 K": 1.23, "600 K": 1.28}}, "dielectric_response": {"method": "Perturbation theory in r²SCAN+rVV10 by our DFT code, on a shifted 2×2×2 mesh, with the ions' part from the harmonic modes at Γ. One soft mode can dominate that part in a cell.", "known_error": "These weren't themselves checked against measurements. In 356 oxide cells both constants were a median 2% above those of a method in VASP, whose static constant erred by about 25% against measured oxides. That one was 1.6 to 1.8 times too high for five of nine films with much La or Zr, and only 0.4 to 0.6 of the four highest measured constants, those of Nb₂O₅, SrTa₂O₆, LaLuO₃ and a bismuth borate.", "electronic_dielectric_constant": 2.68, "static_dielectric_constant": 5.21, "mean_born_charges_e": {"N": -2.04, "O": -1.73, "Si": 3.23}}, "run_times": ["r²SCAN+rVV10 relaxation, perturbation theory with a field and Allen–Feldman sums in our DFT code (95 atoms): 313 s on 16 vCPUs (AMD EPYC)."]}